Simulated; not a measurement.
{"formula": "Ce4OS4Cl2", "space_group": "Cmc2_1", "property": "Bader charges", "method": {"name": "r²SCAN, with Bader's analysis of the density", "program": "our DFT code", "known_error": "In our tests on over 100 crystals, our DFT code's and VASP's mean charges of an element differed by 0.01 e in the median, and by about 0.3 e at most, in perchlorates, where our DFT code's match a calculation with all the electrons."}, "notes": ["A Bader charge is not an oxidation state: in a salt it's usually smaller, and in an alloy it also counts how the atoms share the space.", "Our own script averages the atoms' charges, and gives any maximum of the density on a bond between two like atoms of a non-metal or metalloid to those atoms.", "The remaining notes are on the crystal's structure and ground state.", "r²SCAN leaves the 4f electron of trivalent Ce at the Fermi level, which can make an insulator a metal. A partly filled 4f shell has several states in r²SCAN, and a calculation can end in one that is up to 0.1 eV per atom above the lowest.", "Beside the open 4f shell of trivalent Ce, Eu or Yb, the gap in r²SCAN usually opens at the 4f levels, and was 4 to 8 times too narrow in our tests on five oxides.", "r²SCAN can choose the wrong magnetic order, or give one to a crystal that really has none."], "caution": "The crystal's structure or ground state is in some doubt; see the notes after the results.", "values": {"mean_charges_e": {"Ce": 1.97, "O": -1.34, "S": -1.25, "Cl": -0.77}, "mean_basin_volumes_Å3": {"Ce": 19.5, "O": 13.0, "S": 27.8, "Cl": 28.4}}, "structure": {"cell": {"a": 9.202, "b": 16.152, "c": 6.979}, "sites": [["Ce", "4a", 0, 0.1816, 0], ["Ce", "4a", 0, 0.306, 0.45], ["Ce", "8b", 0.2069, 0.1011, 0.4701], ["O", "4a", 0, 0.1679, 0.3506], ["S", "4a", 0, 0.0394, 0.7508], ["S", "4a", 0, 0.367, 0.0735], ["S", "8b", 0.2067, 0.2389, 0.7357], ["Cl", "8b", 0.1987, 0.4348, 0.5755]], "relaxed_in": "r²SCAN", "starting_structure": "a calculated one from the Materials Project"}, "ground_state": {"method": "r²SCAN", "program": "our DFT code", "energy_above_hull_meV_per_atom": 20, "magnetic_order": "ferromagnetic", "kind_of_order_is_decided_in_this_method": false}, "notes_on_the_results": {"notes": ["The remaining notes are on the crystal's structure and ground state.", "One compound that might be among its lowest competing phases, Ce₁₀OS₁₄ (from the Materials Project, space group I4_1/acd, with 100 atoms in its primitive cell), went uncalculated, so the energy above the hull may be too low.", "The magnetic order is undecided, since the lowest states are too close to rank with confidence.", "The gap depends on the order: in r²SCAN and on the same k-points, another state, with opposed spins and no net moment, has a gap that is 0.09 eV wider."]}, "run_times": {"this_property": ["Our DFT code, r²SCAN single point with Bader charges (22 atoms, 96 k-points, spin-polarised): 70 min on 16 vCPUs (Intel Xeon)."]}}